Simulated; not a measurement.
{"formula": "Sc12In3Ga", "space_group": "P4/mmm", "property": "magnetic ground state among collinear orders", "method": {"name": "r²SCAN", "program": "dft", "known_error": "On metals with no moment on V to Ni or in an f shell in our tests, it told rightly whether a magnet has a net moment or is an antiferromagnet in 4 of 7, gave moments to 7 of 18 that have no magnetic order, and made weak magnets' moments several times too large. Its competing phases and elements may have used any of our builds. Put on one zero, their energies agreed within 0.13 meV per atom in nine of ten, but about one magnetic run in fifty ended in another state."}, "notes": ["The moments are spins alone, and a site's is that within a sphere whose radius is about 0.4 of its atom's shortest bond.", "A label such as Sc1 counts that element's sites, in the structure's order.", "The polarisation is averaged over about 0.1 eV.", "r²SCAN can give a metal moments that are too large, or that the real one lacks, and can choose the wrong order."], "caution": "Some of these results are doubtful; see the notes after them.", "values": {"magnetic_order": "ferromagnetic", "kind_of_order_is_decided_in_this_method": true, "net_moment_μB_per_formula_unit": 7.55, "magnetisation_T": 0.24, "site_moments_μB": {"Sc1": 0.46, "Sc2": 0.54, "Sc3": 0.45, "Sc4": 0.48, "Sc5": 0.46, "In1": -0.07, "In2": -0.07, "Ga": -0.09}, "spin_polarisation_at_fermi_level_percent": 71, "list_of_orders": [{"order": "parallel spins", "energy_meV_per_magnetic_atom": 0}, {"order": "spins opposed in all of the Sc1–Sc4 pairs at 3.20 Å and none of the Sc3–Sc5 pairs at 3.20 Å", "energy_meV_per_magnetic_atom": 10.9}, {"order": "spins opposed in none of the Sc1–Sc4 pairs at 3.20 Å and all of the Sc3–Sc5 pairs at 3.20 Å", "energy_meV_per_magnetic_atom": 12.6}]}, "structure": {"cell": {"a": 4.493, "c": 17.961}, "sites": [["Sc", "1a", 0, 0, 0], ["Sc", "1b", 0, 0, 0.5], ["Sc", "2g", 0, 0, 0.2532], ["Sc", "4i", 0, 0.5, 0.1267], ["Sc", "4i", 0, 0.5, 0.3804], ["In", "1c", 0.5, 0.5, 0], ["In", "2h", 0.5, 0.5, 0.253], ["Ga", "1d", 0.5, 0.5, 0.5]], "relaxed_in": "r²SCAN", "starting_structure": "a calculated one from the Alexandria database"}, "ground_state": {"method": "r²SCAN", "program": "dft", "energy_above_hull_meV_per_atom": 29}, "notes_on_the_results": {"notes": ["By their coarse meshes of k-points, the list's energies can be several meV off.", "This is the lowest state found from 37 collinear starts. The list's distances and energies, per Sc, are from rougher runs with fewer k-points, on the structure relaxed from parallel spins. The list leaves out further states, from +17.6 up."]}}